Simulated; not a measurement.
{"series": "dissociative adsorption, as the crystal changes (reaction: H₂(g) → H* + H*; face: (001)-β2(2×4); cover of the other sites: none; at the two atoms of one dimer (bare As and bare As))", "what_changes": "the crystal", "about": "These values are gathered from the members' own records, and the series may have further members that aren't given here. A pair of members is compared in the methods that have both. The methods disagree on it if two put it in opposite orders, each by more than any stated margin, and it's otherwise too close to tell if one is within that margin. Signs are counted likewise. A percentage is null where the mean size is within the margin. Agreement between methods doesn't show that they're right.", "quantities": [{"quantity": "the barrier from the lowest earlier minimum on the surface to the saddle, in eV", "methods_and_checks": ["Plane-wave PAW DFT on slabs in the DFT code, with no zero-point terms. A learned potential proposed the structures, r²SCAN+rVV10 converged them, and any other method is a single point on those. This sort of step missed our check against measurements. Against 3 measured activation energies of hydrides' and HCl's sticking on Si(001) and Ge(001), with zero-point terms added and the lowest of our mechanisms for each, r²SCAN+rVV10 was off by 0.33 eV on average (98% of their mean size), and too low in each. On the same structures the error was 0.26 eV (77%) in HSE06-D3(BJ), 0.21 eV (62%) in rev-vdW-DF2, 0.19 eV (57%) in RPBE. An apparent activation energy of sticking is only a rough measure of the saddle's energy from the gas. RPBE has no dispersion term, so can put a state that dispersion binds, as it does a large adsorbed molecule, far too high. The methods' agreement is therefore also counted without it."], "members": [{"member": "GaAs", "note": "Its own record lists a doubt. ", "r²SCAN+rVV10": 2.59, "HSE06-D3(BJ)": 2.66, "rev-vdW-DF2": 2.44, "RPBE": 2.46, "ωB97M-V": 3.08}, {"member": "InAs", "note": "Its own record lists a doubt. ", "r²SCAN+rVV10": 2.3, "HSE06-D3(BJ)": 2.37, "rev-vdW-DF2": 2.16, "RPBE": 2.2}], "agreement": {"margin": 0.03, "all methods but RPBE": {"on_each_member's_sign": {"agree": 2, "disagree": 0}, "on_each_pair's_order": {"agree": 1, "disagree": 0}}, "all methods": {"on_each_member's_sign": {"agree": 2, "disagree": 0}, "on_each_pair's_order": {"agree": 1, "disagree": 0}}, "HSE06-D3(BJ) against r²SCAN+rVV10": {"on_each_member's_sign": {"agree": 2, "disagree": 0}, "on_each_pair's_order": {"agree": 1, "disagree": 0}, "mean_difference": 0.07, "mean_absolute_difference_as_percent_of_the_mean_size": 2.9, "mean_absolute_difference_in_changes_between_members_as_percent_of_their_mean_size": 0.0}, "rev-vdW-DF2 against r²SCAN+rVV10": {"on_each_member's_sign": {"agree": 2, "disagree": 0}, "on_each_pair's_order": {"agree": 1, "disagree": 0}, "mean_difference": -0.145, "mean_absolute_difference_as_percent_of_the_mean_size": 5.9, "mean_absolute_difference_in_changes_between_members_as_percent_of_their_mean_size": 3.4}, "RPBE against r²SCAN+rVV10": {"on_each_member's_sign": {"agree": 2, "disagree": 0}, "on_each_pair's_order": {"agree": 1, "disagree": 0}, "mean_difference": -0.115, "mean_absolute_difference_as_percent_of_the_mean_size": 4.7, "mean_absolute_difference_in_changes_between_members_as_percent_of_their_mean_size": 10.3}}}, {"quantity": "the largest rise on the whole way from the reactants to the products, any desorption included, in eV", "methods_and_checks": ["Plane-wave PAW DFT on slabs in the DFT code, with no zero-point terms. A learned potential proposed the structures, r²SCAN+rVV10 converged them, and any other method is a single point on those. This sort of step missed our check against measurements. Against 3 measured activation energies of hydrides' and HCl's sticking on Si(001) and Ge(001), with zero-point terms added and the lowest of our mechanisms for each, r²SCAN+rVV10 was off by 0.33 eV on average (98% of their mean size), and too low in each. On the same structures the error was 0.26 eV (77%) in HSE06-D3(BJ), 0.21 eV (62%) in rev-vdW-DF2, 0.19 eV (57%) in RPBE. An apparent activation energy of sticking is only a rough measure of the saddle's energy from the gas. RPBE has no dispersion term, so can put a state that dispersion binds, as it does a large adsorbed molecule, far too high. The methods' agreement is therefore also counted without it."], "members": [{"member": "GaAs", "note": "Its own record lists a doubt. ", "r²SCAN+rVV10": 2.59, "HSE06-D3(BJ)": 2.66, "rev-vdW-DF2": 2.44, "RPBE": 2.51, "ωB97M-V": 3.08}, {"member": "InAs", "note": "Its own record lists a doubt. ", "r²SCAN+rVV10": 2.3, "HSE06-D3(BJ)": 2.37, "rev-vdW-DF2": 2.16, "RPBE": 2.25}], "agreement": {"margin": 0.03, "all methods but RPBE": {"on_each_member's_sign": {"agree": 2, "disagree": 0}, "on_each_pair's_order": {"agree": 1, "disagree": 0}}, "all methods": {"on_each_member's_sign": {"agree": 2, "disagree": 0}, "on_each_pair's_order": {"agree": 1, "disagree": 0}}, "HSE06-D3(BJ) against r²SCAN+rVV10": {"on_each_member's_sign": {"agree": 2, "disagree": 0}, "on_each_pair's_order": {"agree": 1, "disagree": 0}, "mean_difference": 0.07, "mean_absolute_difference_as_percent_of_the_mean_size": 2.9, "mean_absolute_difference_in_changes_between_members_as_percent_of_their_mean_size": 0.0}, "rev-vdW-DF2 against r²SCAN+rVV10": {"on_each_member's_sign": {"agree": 2, "disagree": 0}, "on_each_pair's_order": {"agree": 1, "disagree": 0}, "mean_difference": -0.145, "mean_absolute_difference_as_percent_of_the_mean_size": 5.9, "mean_absolute_difference_in_changes_between_members_as_percent_of_their_mean_size": 3.4}, "RPBE against r²SCAN+rVV10": {"on_each_member's_sign": {"agree": 2, "disagree": 0}, "on_each_pair's_order": {"agree": 1, "disagree": 0}, "mean_difference": -0.065, "mean_absolute_difference_as_percent_of_the_mean_size": 2.7, "mean_absolute_difference_in_changes_between_members_as_percent_of_their_mean_size": 10.3}}}, {"quantity": "the saddle's energy from the gas, in eV", "methods_and_checks": ["Plane-wave PAW DFT on slabs in the DFT code, with no zero-point terms. A learned potential proposed the structures, r²SCAN+rVV10 converged them, and any other method is a single point on those. This sort of step missed our check against measurements. Against 3 measured activation energies of hydrides' and HCl's sticking on Si(001) and Ge(001), with zero-point terms added and the lowest of our mechanisms for each, r²SCAN+rVV10 was off by 0.33 eV on average (98% of their mean size), and too low in each. On the same structures the error was 0.26 eV (77%) in HSE06-D3(BJ), 0.21 eV (62%) in rev-vdW-DF2, 0.19 eV (57%) in RPBE. An apparent activation energy of sticking is only a rough measure of the saddle's energy from the gas. RPBE has no dispersion term, so can put a state that dispersion binds, as it does a large adsorbed molecule, far too high. The methods' agreement is therefore also counted without it."], "members": [{"member": "GaAs", "note": "Its own record lists a doubt. ", "r²SCAN+rVV10": 2.5, "HSE06-D3(BJ)": 2.54, "rev-vdW-DF2": 2.38, "RPBE": 2.51, "ωB97M-V": 2.97}, {"member": "InAs", "note": "Its own record lists a doubt. ", "r²SCAN+rVV10": 2.21, "HSE06-D3(BJ)": 2.23, "rev-vdW-DF2": 2.08, "RPBE": 2.25}], "agreement": {"margin": 0.03, "all methods but RPBE": {"on_each_member's_sign": {"agree": 2, "disagree": 0}, "on_each_pair's_order": {"agree": 1, "disagree": 0}}, "all methods": {"on_each_member's_sign": {"agree": 2, "disagree": 0}, "on_each_pair's_order": {"agree": 1, "disagree": 0}}, "HSE06-D3(BJ) against r²SCAN+rVV10": {"on_each_member's_sign": {"agree": 2, "disagree": 0}, "on_each_pair's_order": {"agree": 1, "disagree": 0}, "mean_difference": 0.03, "mean_absolute_difference_as_percent_of_the_mean_size": 1.3, "mean_absolute_difference_in_changes_between_members_as_percent_of_their_mean_size": 6.9}, "rev-vdW-DF2 against r²SCAN+rVV10": {"on_each_member's_sign": {"agree": 2, "disagree": 0}, "on_each_pair's_order": {"agree": 1, "disagree": 0}, "mean_difference": -0.125, "mean_absolute_difference_as_percent_of_the_mean_size": 5.3, "mean_absolute_difference_in_changes_between_members_as_percent_of_their_mean_size": 3.4}, "RPBE against r²SCAN+rVV10": {"on_each_member's_sign": {"agree": 2, "disagree": 0}, "on_each_pair's_order": {"agree": 1, "disagree": 0}, "mean_difference": 0.025, "mean_absolute_difference_as_percent_of_the_mean_size": 1.1, "mean_absolute_difference_in_changes_between_members_as_percent_of_their_mean_size": 10.3}}}, {"quantity": "the adsorption energy, in eV", "methods_and_checks": ["Plane-wave PAW DFT on slabs in the DFT code, with no zero-point terms. A learned potential proposed the structures, r²SCAN+rVV10 converged them, and any other method is a single point on those. This sort of step missed our check against measurements. Against 3 measured activation energies of hydrides' and HCl's sticking on Si(001) and Ge(001), with zero-point terms added and the lowest of our mechanisms for each, r²SCAN+rVV10 was off by 0.33 eV on average (98% of their mean size), and too low in each. On the same structures the error was 0.26 eV (77%) in HSE06-D3(BJ), 0.21 eV (62%) in rev-vdW-DF2, 0.19 eV (57%) in RPBE. An apparent activation energy of sticking is only a rough measure of the saddle's energy from the gas. RPBE has no dispersion term, so can put a state that dispersion binds, as it does a large adsorbed molecule, far too high. The methods' agreement is therefore also counted without it."], "members": [{"member": "GaAs", "note": "Its own record lists a doubt. ", "r²SCAN+rVV10": -0.08, "HSE06-D3(BJ)": -0.12, "rev-vdW-DF2": -0.06, "RPBE": 0.06, "ωB97M-V": -0.12}, {"member": "InAs", "note": "Its own record lists a doubt. ", "r²SCAN+rVV10": -0.09, "HSE06-D3(BJ)": -0.13, "rev-vdW-DF2": -0.08, "RPBE": 0.06}], "agreement": {"margin": 0.03, "all methods but RPBE": {"on_each_member's_sign": {"agree": 2, "disagree": 0}, "on_each_pair's_order": {"agree": 0, "disagree": 0, "too_close_to_tell": 1}}, "all methods": {"on_each_member's_sign": {"agree": 0, "disagree": 2}, "on_each_pair's_order": {"agree": 0, "disagree": 0, "too_close_to_tell": 1}}, "HSE06-D3(BJ) against r²SCAN+rVV10": {"on_each_member's_sign": {"agree": 2, "disagree": 0}, "on_each_pair's_order": {"agree": 0, "disagree": 0, "too_close_to_tell": 1}, "mean_difference": -0.04, "mean_absolute_difference_as_percent_of_the_mean_size": 47.1, "mean_absolute_difference_in_changes_between_members_as_percent_of_their_mean_size": null}, "rev-vdW-DF2 against r²SCAN+rVV10": {"on_each_member's_sign": {"agree": 2, "disagree": 0}, "on_each_pair's_order": {"agree": 0, "disagree": 0, "too_close_to_tell": 1}, "mean_difference": 0.015, "mean_absolute_difference_as_percent_of_the_mean_size": 17.6, "mean_absolute_difference_in_changes_between_members_as_percent_of_their_mean_size": null}, "RPBE against r²SCAN+rVV10": {"on_each_member's_sign": {"agree": 0, "disagree": 2}, "on_each_pair's_order": {"agree": 0, "disagree": 0, "too_close_to_tell": 1}, "mean_difference": 0.145, "mean_absolute_difference_as_percent_of_the_mean_size": 170.6, "mean_absolute_difference_in_changes_between_members_as_percent_of_their_mean_size": null}}}, {"quantity": "the reaction energy, in eV", "methods_and_checks": ["Plane-wave PAW DFT on slabs in the DFT code, with no zero-point terms. A learned potential proposed the structures, r²SCAN+rVV10 converged them, and any other method is a single point on those. This sort of step missed our check against measurements. Against 3 measured activation energies of hydrides' and HCl's sticking on Si(001) and Ge(001), with zero-point terms added and the lowest of our mechanisms for each, r²SCAN+rVV10 was off by 0.33 eV on average (98% of their mean size), and too low in each. On the same structures the error was 0.26 eV (77%) in HSE06-D3(BJ), 0.21 eV (62%) in rev-vdW-DF2, 0.19 eV (57%) in RPBE. An apparent activation energy of sticking is only a rough measure of the saddle's energy from the gas. RPBE has no dispersion term, so can put a state that dispersion binds, as it does a large adsorbed molecule, far too high. The methods' agreement is therefore also counted without it."], "members": [{"member": "GaAs", "note": "Its own record lists a doubt. ", "r²SCAN+rVV10": -0.22, "HSE06-D3(BJ)": -0.29, "rev-vdW-DF2": -0.05, "RPBE": 0.12, "ωB97M-V": -0.42}, {"member": "InAs", "note": "Its own record lists a doubt. ", "r²SCAN+rVV10": -0.27, "HSE06-D3(BJ)": -0.35, "rev-vdW-DF2": -0.09, "RPBE": 0.01}], "agreement": {"margin": 0.03, "all methods but RPBE": {"on_each_member's_sign": {"agree": 2, "disagree": 0}, "on_each_pair's_order": {"agree": 1, "disagree": 0}}, "all methods": {"on_each_member's_sign": {"agree": 0, "disagree": 1, "too_close_to_tell": 1}, "on_each_pair's_order": {"agree": 1, "disagree": 0}}, "HSE06-D3(BJ) against r²SCAN+rVV10": {"on_each_member's_sign": {"agree": 2, "disagree": 0}, "on_each_pair's_order": {"agree": 1, "disagree": 0}, "mean_difference": -0.075, "mean_absolute_difference_as_percent_of_the_mean_size": 30.6, "mean_absolute_difference_in_changes_between_members_as_percent_of_their_mean_size": 20.0}, "rev-vdW-DF2 against r²SCAN+rVV10": {"on_each_member's_sign": {"agree": 2, "disagree": 0}, "on_each_pair's_order": {"agree": 1, "disagree": 0}, "mean_difference": 0.175, "mean_absolute_difference_as_percent_of_the_mean_size": 71.4, "mean_absolute_difference_in_changes_between_members_as_percent_of_their_mean_size": 20.0}, "RPBE against r²SCAN+rVV10": {"on_each_member's_sign": {"agree": 0, "disagree": 1, "too_close_to_tell": 1}, "on_each_pair's_order": {"agree": 1, "disagree": 0}, "mean_difference": 0.31, "mean_absolute_difference_as_percent_of_the_mean_size": 126.5, "mean_absolute_difference_in_changes_between_members_as_percent_of_their_mean_size": 120.0}}}]}